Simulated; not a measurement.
{"formula": "Cu2MgSiSe4", "space_group": "Pmn2_1", "property": "point defect", "of": {"defect": "Cu vacancy"}, "method": {"name": "r²SCAN supercell at one k-point, searched from several starting structures in PBEsol, corrected for its size, and set against HSE06's band edges, with the energies of the states that are stable or nearly so from a larger supercell of 160 atoms", "program": "VASP 6.6.1, with our DFT code for the band edges and the permittivity, and pydefect 0.10.1 for the correction", "known_error": "This sort of defect wasn't checked systematically, but donors' levels deeper than 0.1 eV were 0.4 eV from measured ones on average, and anion vacancies' 0.6 eV; formation energies were 0.5 eV off for Schottky and Frenkel pairs, nearly all in halides, and a like calculation of neutral oxygen vacancies was 0.8 eV off; those tests had no larger supercell."}, "notes": ["Charges from +1 to −1 were calculated, in a supercell of 64 atoms whose images lie 12.3 Å apart. There, at one mean-value k-point, away from Γ, VASP relaxed six defect structures with PBEsol, and then, with r²SCAN, the best at each charge that the defect held. A relaxation stops, often at its first step in the second functional, once it is predicted to gain under 4 meV more in the first or 8 meV in the second, and that gain is counted. One that runs out of steps may have up to 50 meV left. The size correction (after Kumagai and Oba) uses a static permittivity of 8.8 to 9.3 by axis.", "The remaining notes are on the crystal's structure and ground state.", "r²SCAN puts Cu's and Ag's filled d levels too high, so such a compound's gap is typically 0.6 to 1.1 eV too narrow, and can close."], "structure": {"cell": {"a": 7.955, "b": 6.782, "c": 6.514}, "sites": [["Cu", "4b", 0.2474, 0.177, 0], ["Mg", "2a", 0, 0.3461, 0.4889], ["Si", "2a", 0, 0.6764, 0.9913], ["Se", "2a", 0, 0.3533, 0.8868], ["Se", "2a", 0, 0.6967, 0.344], ["Se", "4b", 0.2315, 0.8409, 0.8678]], "relaxed_in": "r²SCAN", "starting_structure": "a measured one from the Crystallography Open Database"}, "values": {"host_band_gap_eV": 2.1, "stable_charges": [0, -1], "transition_levels": [{"charges": "0/-1", "above_valence_band_eV": 0.11, "below_conduction_band_eV": 1.99, "kind": "shallow acceptor"}], "formation_energy_with_fermi_level_at_valence_band_top_eV": {"0": 0.92, "-1": 1.03}, "formation_energy_with_fermi_level_in_mid_gap_eV": -0.02, "growth_for_these_energies": {"favours_the_defect": "most", "chemical_potentials_from_elements_at_0_K_eV": {"Cu": 0.0}, "in_equilibrium_with": ["the phases into which the crystal would decompose, in its place", "elemental Cu"]}}, "ground_state": {"method": "r²SCAN", "program": "our DFT code", "energy_above_hull_meV_per_atom": 14, "magnetic_order": "none"}, "notes_on_the_results": {"notes": ["Aligned by the mean electrostatic potential, HSE06's valence-band top lies 0.65 eV below r²SCAN's, and its conduction-band bottom 0.11 eV above r²SCAN's, whose gap is 1.34 eV with the supercell's settings. Unless it is said below, a deep level stays put while those edges move, so its depth changes by that edge's shift.", "With r²SCAN, VASP also relaxed the states that are stable or nearly so in a larger supercell, of 160 atoms whose images lie 15.9 Å apart, and corrected them likewise. That changed their energies by 0.00 eV at −1. The results include those changes, while the structures and any other state's energy are the first cell's. Counting from the valence-band top, the first cell alone gave (0/−1) shallow, about 0.11 eV from the valence-band top by a hydrogen-like model.", "The level (0/−1) is shallow: no deeper state of its hole was found by a search that began in PBEsol, and a hydrogen-like model with a calculated band mass of 0.65 free-electron masses binds it by roughly 0.11 eV.", "At a charge of −1, its 4 nearest Se (at first 2.40 to 2.44 Å away) move about 0.1 Å inwards.", "These energies put the crystal 14 meV per atom above its competing phases of other formulas, which is within the functional's error, so it is taken as level with them, which narrows the chemical potentials' range or fixes them.", "With the Fermi level less than 1.07 eV below the conduction-band bottom its energy is below zero, so it would form until it had pushed the Fermi level back."]}, "run_times": {"this_property": ["Our DFT code, r²SCAN single point (16 atoms, 36 k-points): 23 s on 4 vCPUs (AMD EPYC).", "Our DFT code, HSE06 single point with band energies (16 atoms, 54 k-points, bands at 5 k-points): 5.0 min on 16 vCPUs (AMD EPYC).", "Our DFT code, r²SCAN single point with band energies (16 atoms, 54 k-points, bands at 4 k-points): 20 s on 4 vCPUs (AMD EPYC).", "Our DFT code, r²SCAN DFPT Γ-point phonons, permittivity and Born charges with their ground state (16 atoms, 72 k-points, further k-points of its own for the field's response): 10 min on 4 vCPUs (Intel Xeon 6975P-C).", "pydefect, finite-size charge corrections, 6 runs: 2 to 3 s each on 4 vCPUs (AMD EPYC), summing to 16 s.", "Its runs, timed or not, include those on the perfect crystal, and any on an element, but not those behind its hull of competing phases."]}}